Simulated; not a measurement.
{"formula": "Sr6SeS5", "space_group": "C2/m", "property": "point defect", "of": {"defect": "Cl on S's site", "site": ["S", "4g", 0, 0.3333, 0]}, "method": {"name": "HSE06 supercell at one k-point, with the atoms held where r²SCAN+rVV10 left them after a search in PBEsol, and corrected for its size", "program": "VASP 6.6.1, with our DFT code for the band gap and the permittivities, and pydefect 0.10.1 for the correction"}, "notes": ["Only the nearest neighbours are listed, so longer bonds may be left out.", "The remaining notes are on the crystal's structure and ground state.", "The gap in r²SCAN+rVV10 is typically 20 to 30% too narrow, by our tests."], "caution": "Some of these results are doubtful; see the notes after them.", "values": {"host_band_gap_eV": 3.35, "stable_charges": [1, 0], "transition_levels": [{"charges": "+1/0", "above_valence_band_eV": 3.3, "below_conduction_band_eV": 0.05, "kind": "shallow donor"}]}, "structure": {"cell": {"a": 7.416, "b": 12.844, "c": 7.414, "beta": 109.48}, "sites": [["Sr", "4i", 0.2543, 0, 0.7466], ["Sr", "8j", 0.2464, 0.3306, 0.7477], ["Se", "2a", 0, 0, 0], ["S", "2d", 0, 0.5, 0.5], ["S", "4g", 0, 0.3333, 0], ["S", "4h", 0, 0.1659, 0.5]], "relaxed_in": "r²SCAN+rVV10", "starting_structure": "a calculated one from the Alexandria database"}, "ground_state": {"method": "r²SCAN+rVV10", "program": "our DFT code", "energy_above_hull_meV_per_atom": 4, "magnetic_order": "none"}, "notes_on_the_results": {"notes": ["Charges from +1 to −1 were calculated, in a supercell of 48 atoms whose images lie 11.3 Å apart. There, at one mean-value k-point, away from Γ, VASP relaxed eleven defect structures with PBEsol, and then, with r²SCAN+rVV10, the best at each charge that the defect held. A relaxation stops, often at its first step in the second functional, once it is predicted to gain under 4 meV more in the first or 8 meV in the second, and that gain is counted. One that runs out of steps may have up to 50 meV left. The size correction (after Kumagai and Oba) uses a static permittivity of 10.3. Of three sites it is on the one that is lowest at a charge of +1, by 0.04 and 0.04 eV in PBEsol. Its other charges were started only there, and on another site its levels may differ.", "VASP then ran HSE06 on two of the defect's structures and on the perfect cell, with the atoms held. Those are the states that were stable in r²SCAN or might become so, and the hybrid hasn't tested any other charge. The valence-band top is the perfect cell's highest level, moved by r²SCAN's step from its k-point to the true top, and the gap of 3.4 eV is HSE06's by our DFT code.", "As the Fermi level rises through the gap, the defect's charge goes from +1 to 0. (+1/0) is shallow: no deeper state of its electron was found, and a hydrogen-like model with a calculated band mass of 0.41 free-electron masses binds it by roughly 0.052 eV. No negative state was found to be stable in the gap.", "Counting from the valence-band top, the study from r²SCAN+rVV10's energies, in the same gap, has (+1/0) shallow, about 0.052 eV from the conduction-band bottom by a hydrogen-like model.", "At a charge of +1, it has 6 Sr at 3.14 Å, where S had 6 Sr at 3.02 Å.", "In HSE06 some of the charge is in a band at a charge of 0, so that state is left out.", "At a charge of −1 the extra electrons spread widely from each of the search's usual starting structures that settled in PBEsol, whose conduction band lies too low. So three distorted starting structures were relaxed again at a k-point where that band lies 0.40 eV higher. None gave a settled structure with those electrons localised in the gap. A DX centre isn't ruled out.", "These further numbers aren't settled. A state at a charge of 0 isn't counted, since some of the charge is in a band. If it is counted, then by HSE06's own states, at +1 and 0, (+1/0) lies 0.12 eV inside the conduction band. The energy of so spread an electron depends on the cell. At its one k-point, the perfect crystal's lowest empty level lies 0.39 eV above the conduction-band bottom, and the electron gains up to 0.10 eV by exchange with itself.", "A shallow level's depth isn't the hybrid's own, since the model takes its mass and permittivity from the study in r²SCAN. HSE06 often makes so wide a gap too narrow, by a few tenths of an eV or, in the widest, by over 2 eV, so levels may lie further from one edge or both than is given, and one just inside the true gap may be missed."], "on_the_method": {"known_error": "Twenty donors' levels were 0.13 eV from measured ones on average, but the eight deeper than 0.1 eV were 0.3 off and the worst 1.2."}}, "run_times": {"this_property": ["Our DFT code, r²SCAN single point, 2 runs (12 atoms): 9 s (3×3×3 k-mesh) and 21 s (5×5×5 k-mesh) on 4 vCPUs (AMD EPYC).", "Our DFT code, r²SCAN single point with band energies (12 atoms, 3×3×3 k-mesh, bands at 77 k-points): 9 s on 16 vCPUs (AMD EPYC).", "Our DFT code, r²SCAN single point with band energies, 2 runs (12 atoms, 3×3×3 k-mesh): 11 s (bands at 17 k-points) and 13 s (bands at 18 k-points) on 4 vCPUs (AMD EPYC).", "Our DFT code, HSE06 single point with band energies, 2 runs (12 atoms, 3×3×3 k-mesh): 45 s (bands at 3 k-points) and 54 s (bands at 1 k-point) on 16 vCPUs (AMD EPYC).", "Our DFT code, r²SCAN single point with band energies (12 atoms, 4×4×4 k-mesh, bands at 4 k-points): 11 s on 4 vCPUs (AMD EPYC).", "Our DFT code, r²SCAN DFPT Γ-point phonons, permittivity and Born charges with their ground state (12 atoms, 3×3×3 k-mesh, further k-points of its own for the field's response): 36 s on 16 vCPUs (AMD EPYC).", "pydefect, finite-size charge corrections, 11 runs: 1 to 3 s each on 4 vCPUs, summing to 25 s.", "Its runs, timed or not, include those on the perfect crystal, and the semilocal search for the defect's structures."]}}